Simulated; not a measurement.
{"formula": "NbTe3", "space_group": "Cmcm", "property": "Bader charges", "method": {"name": "r²SCAN+rVV10, with Bader's analysis of the density", "program": "our DFT code", "known_error": "In our tests on over 100 crystals, our DFT code's and VASP's mean charges of an element differed by 0.01 e in the median, and by about 0.3 e at most, in perchlorates, where our DFT code's match a calculation with all the electrons."}, "notes": ["Sites are numbered by element in the order of the structure's list, and are given only where an element's atoms differ by 0.05 e or more.", "A Bader charge is not an oxidation state: in a salt it's usually smaller, and in an alloy it also counts how the atoms share the space.", "Our own script averages the atoms' charges, and gives any maximum of the density on a bond between two like atoms of a non-metal or metalloid to those atoms.", "Electrons between the atoms, as in an electride, count as an atom's unless the density has a maximum there.", "The values leave out spin–orbit coupling."], "caution": "The crystal's structure or ground state is in some doubt; see the notes after the results.", "values": {"mean_charges_e": {"Nb": 1.29, "Te": -0.43}, "charges_of_unlike_sites_e": {"Te1": -0.6, "Te2": -0.34}, "mean_basin_volumes_Å3": {"Nb": 15.4, "Te": 31.7}}, "structure": {"cell": {"a": 5.934, "b": 20.105, "c": 3.71}, "sites": [["Nb", "4c", 0, 0.1666, 0.25], ["Te", "4c", 0, 0.7258, 0.25], ["Te", "8g", 0.2411, 0.9147, 0.25]], "relaxed_in": "r²SCAN+rVV10", "starting_structure": "a calculated one from the Alexandria database"}, "ground_state": {"method": "r²SCAN+rVV10", "program": "our DFT code", "energy_above_hull_meV_per_atom": 65, "magnetic_order": "none"}, "notes_on_the_results": {"notes": ["The remaining notes are on the crystal's structure and ground state.", "Another structure of this formula, one built by analogy with a form of NbSe₃, in space group P2_1/m, lies 50 meV per atom below the crystal."]}, "run_times": {"this_property": ["Our DFT code, r²SCAN+rVV10 single point with Bader charges (8 atoms, 440 k-points): 11 s on 16 vCPUs (AMD EPYC)."]}}